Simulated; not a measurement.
{"formula": "CaBi2", "space_group": "Cmcm", "property": "formation and cohesive energy", "units": {"formation energy": "eV per atom", "cohesive energy": "eV per atom"}, "notes": ["The measured volume is a single paper's, mostly at room temperature, and other papers' can differ from it by 1 or 2%.", "These energies are for 0 K, without zero-point motion, and without spin–orbit coupling unless their method names it.", "The starting structure is a measured one from the Crystallography Open Database, with 6 atoms in the primitive cell.", "A method without structure_from relaxed the crystal itself. Its time sums all of its runs on this crystal, with any search of magnetic orders. A method with structure_from starts from that ground state, whose runs its time leaves out, and so does one with relaxed_again_from, which then relaxes the crystal by its own method. Runs on elements and free atoms, which many crystals share, are mostly left out too. Machines differ, so like runs' times can differ severalfold. K-points are counted before symmetry."], "calculated": {"the local density approximation": [{"method": "LDA", "program": "our DFT code", "notes": ["Its PAW files were made for PBE, and in tests two programs' LDA formation energies typically differed by 0.01 eV per atom, and by 0.02 in oxides."], "values": {"formation energy": -0.635}, "volume_above_measured_percent": -6.6, "vCPU_hours": 0.11, "longest_run": "Our DFT code, LDA single point (6 atoms, 512 k-points): 19 s on 4 vCPUs (AMD EPYC)"}], "GGAs": [{"method": "AM05", "program": "VASP 6.6.1", "values": {"formation energy": -0.575}, "volume_above_measured_percent": -2.7}, {"method": "BLYP", "program": "our DFT code", "values": {"formation energy": -0.503}, "volume_above_measured_percent": 10.0, "vCPU_hours": 0.11, "longest_run": "Our DFT code, BLYP relaxation (6 atoms, 224 k-points, 7 steps): 23 s on 4 vCPUs (Intel Xeon)"}, {"method": "PBE", "program": "our DFT code", "values": {"formation energy": -0.547}, "volume_above_measured_percent": 2.2, "vCPU_hours": 0.11, "longest_run": "Our DFT code, PBE single point (6 atoms, 480 k-points): 20 s on 4 vCPUs (AMD EPYC)"}, {"method": "PBEsol", "program": "our DFT code", "values": {"formation energy": -0.598}, "volume_above_measured_percent": -3.2, "vCPU_hours": 0.15, "longest_run": "Our DFT code, PBEsol single point (6 atoms, 512 k-points): 18 s on 4 vCPUs (AMD EPYC)"}, {"method": "revPBE", "program": "our DFT code", "values": {"formation energy": -0.521}, "volume_above_measured_percent": 5.1, "vCPU_hours": 0.16, "longest_run": "Our DFT code, revPBE relaxation (6 atoms, 448 k-points, 5 steps): 22 s on 16 vCPUs (Intel Xeon)"}, {"method": "RPBE", "program": "our DFT code", "values": {"formation energy": -0.51}, "volume_above_measured_percent": 6.2, "vCPU_hours": 0.11, "longest_run": "Our DFT code, RPBE single point (6 atoms, 448 k-points): 21 s on 4 vCPUs (AMD EPYC)"}], "GGAs with dispersion forces": [{"method": "BEEF-vdW", "program": "VASP 6.6.1", "values": {"formation energy": -0.511}, "volume_above_measured_percent": 5.9}, {"method": "optB86b-vdW", "program": "VASP 6.6.1", "values": {"formation energy": -0.605}, "volume_above_measured_percent": -1.3}, {"method": "optB88-vdW", "program": "VASP 6.6.1", "values": {"formation energy": -0.599}, "volume_above_measured_percent": 0.8}, {"method": "PBE+D3", "program": "our DFT code", "values": {"formation energy": -0.611}, "volume_above_measured_percent": -3.4, "vCPU_hours": 0.12, "longest_run": "Our DFT code, PBE+D3 relaxation (6 atoms, 224 k-points, 6 steps): 18 s on 4 vCPUs (Intel Xeon)"}, {"method": "rev-vdW-DF2", "program": "VASP 6.6.1", "values": {"formation energy": -0.592}, "volume_above_measured_percent": -0.6}, {"method": "revPBE+D3", "program": "our DFT code", "values": {"formation energy": -0.635}, "volume_above_measured_percent": -5.3, "vCPU_hours": 0.15, "longest_run": "Our DFT code, revPBE+D3 single point (6 atoms, 512 k-points): 20 s on 4 vCPUs (AMD EPYC)"}, {"method": "rVV10", "program": "VASP 6.6.1", "values": {"formation energy": -0.537}, "volume_above_measured_percent": 3.6}, {"method": "vdW-DF-cx", "program": "VASP 6.6.1", "values": {"formation energy": -0.617}, "volume_above_measured_percent": -2.7}, {"method": "vdW-DF2", "program": "VASP 6.6.1", "values": {"formation energy": -0.484}, "volume_above_measured_percent": 12.4}, {"method": "vdW-DF3-opt2", "program": "VASP 6.6.1", "values": {"formation energy": -0.597}, "volume_above_measured_percent": -1.2}], "meta-GGAs": [{"method": "LAK", "program": "VASP 6.6.1", "values": {"formation energy": -0.442}, "volume_above_measured_percent": 7.9}, {"method": "MS2", "program": "VASP 6.6.1", "values": {"formation energy": -0.585}, "volume_above_measured_percent": -2.1}, {"method": "OFR2", "program": "VASP 6.6.1", "notes": ["In our tests this functional took one or more elements, which it isn't run on, to energies that seem too low by over 0.1 eV per atom. A compound could do the same."], "values": {"formation energy": -0.582}, "volume_above_measured_percent": -2.2}, {"method": "revTPSS", "program": "VASP 6.6.1", "notes": ["In our tests this functional took one or more elements, which it isn't run on, to energies that seem too low by over 0.1 eV per atom. A compound could do the same."], "values": {"formation energy": -0.628}, "volume_above_measured_percent": -1.5}, {"method": "r²SCAN", "program": "our DFT code", "values": {"formation energy": -0.619, "cohesive energy": 2.84}, "volume_above_measured_percent": 1.2, "vCPU_hours": 0.22, "longest_run": "Our DFT code, r²SCAN relaxation (6 atoms, 448 k-points, 4 steps): 22 s on 16 vCPUs (Intel Xeon)"}, {"method": "r²SCAN", "program": "VASP 6.6.1", "values": {"formation energy": -0.621, "cohesive energy": 2.83}, "volume_above_measured_percent": 1.4}, {"method": "r²SCAN+D3", "program": "our DFT code", "values": {"formation energy": -0.654}, "volume_above_measured_percent": -1.5, "vCPU_hours": 0.16, "longest_run": "Our DFT code, r²SCAN+D3 relaxation (6 atoms, 224 k-points, 6 steps): 21 s on 4 vCPUs (AMD EPYC)"}, {"method": "r²SCAN+D4", "program": "our DFT code", "values": {"formation energy": -0.636}, "volume_above_measured_percent": 0.2, "vCPU_hours": 0.15, "longest_run": "Our DFT code, r²SCAN+D4 relaxation (6 atoms, 224 k-points, 6 steps): 23 s on 4 vCPUs (AMD EPYC)"}, {"method": "r²SCAN+rVV10", "program": "our DFT code", "values": {"formation energy": -0.641, "cohesive energy": 3.08}, "volume_above_measured_percent": -0.9, "vCPU_hours": 0.25, "longest_run": "Our DFT code, r²SCAN+rVV10 relaxation (6 atoms, 512 k-points, 5 steps): 17 s on 16 vCPUs (AMD EPYC)"}, {"method": "SCAN", "program": "VASP 6.6.1", "values": {"formation energy": -0.61}, "volume_above_measured_percent": -1.3}, {"method": "r²SCAN+rVV10, corrected for spin–orbit coupling", "program": "our DFT code", "structure_from": "r²SCAN+rVV10", "spin_orbit_shift_from": {"formation energy": "r²SCAN+rVV10+SOC in our DFT code"}, "values": {"formation energy": -0.634}, "vCPU_hours": 0.071, "longest_run": "Our DFT code, r²SCAN+rVV10+SOC single point with density of states (6 atoms, 100 k-points, 800-point k-mesh for the density of states): 16 s on 16 vCPUs (AMD EPYC)"}, {"method": "r²SCAN, corrected for spin–orbit coupling", "program": "our DFT code", "structure_from": "r²SCAN", "spin_orbit_shift_from": {"formation energy": "r²SCAN+SOC in our DFT code"}, "values": {"formation energy": -0.609}, "vCPU_hours": 0.058, "longest_run": "Our DFT code, r²SCAN+SOC single point with density of states (6 atoms, 100 k-points, 800-point k-mesh for the density of states): 13 s on 16 vCPUs (AMD EPYC)"}], "hybrid functionals": [{"method": "B3LYP", "program": "our DFT code", "values": {"formation energy": -0.548}, "volume_above_measured_percent": 7.4, "vCPU_hours": 2.5, "longest_run": "Our DFT code, B3LYP relaxation (6 atoms, 100 k-points, 12 steps): 8.7 min on 16 vCPUs (AMD EPYC)"}, {"method": "HSE06", "program": "our DFT code", "values": {"formation energy": -0.587}, "volume_above_measured_percent": 0.3, "vCPU_hours": 0.92, "longest_run": "Our DFT code, HSE06 relaxation (6 atoms, 100 k-points, 5 steps): 2.6 min on 16 vCPUs (AMD EPYC)"}, {"method": "HSE06+D3", "program": "our DFT code", "values": {"formation energy": -0.686}, "volume_above_measured_percent": -7.6, "vCPU_hours": 1.2, "longest_run": "Our DFT code, HSE06+D3 relaxation (6 atoms, 100 k-points, 6 steps): 3.9 min on 16 vCPUs (AMD EPYC)"}, {"method": "HSEsol", "program": "our DFT code", "values": {"formation energy": -0.622}, "volume_above_measured_percent": -3.0, "vCPU_hours": 1.1, "longest_run": "Our DFT code, HSEsol relaxation (6 atoms, 100 k-points, 5 steps): 3.6 min on 16 vCPUs (AMD EPYC)"}, {"method": "PBE0", "program": "our DFT code", "values": {"formation energy": -0.588}, "volume_above_measured_percent": 0.5, "vCPU_hours": 0.79, "longest_run": "Our DFT code, PBE0 relaxation (6 atoms, 100 k-points, 3 steps): 2.3 min on 16 vCPUs (AMD EPYC)"}, {"method": "r²SCAN0", "program": "our DFT code", "values": {"formation energy": -0.633}, "volume_above_measured_percent": 0.3, "vCPU_hours": 1.6, "longest_run": "Our DFT code, r²SCAN0 relaxation (6 atoms, 100 k-points, 5 steps): 5.2 min on 16 vCPUs (AMD EPYC)"}, {"method": "r²SCANh", "program": "our DFT code", "values": {"formation energy": -0.625}, "volume_above_measured_percent": 0.8, "vCPU_hours": 0.77, "longest_run": "Our DFT code, r²SCANh relaxation (6 atoms, 100 k-points, 4 steps): 2.2 min on 16 vCPUs (AMD EPYC)"}, {"method": "HSE06, corrected for spin–orbit coupling", "program": "our DFT code", "structure_from": "HSE06", "spin_orbit_shift_from": {"formation energy": "r²SCAN+SOC in our DFT code"}, "values": {"formation energy": -0.576}, "vCPU_hours": 0.089, "longest_run": "Our DFT code, r²SCAN+SOC single point with density of states (6 atoms, 100 k-points, 800-point k-mesh for the density of states): 20 s on 16 vCPUs (AMD EPYC)"}]}}